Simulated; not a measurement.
{"formula": "CuSbS3", "space_group": "R-3", "property": "lattice thermal conductivity", "of": {"temperature_K": 600}, "method": {"name": "the phonons' Boltzmann equation with three-phonon, four-phonon and isotope scattering, and wave-like tunnelling between branches, on forces from r²SCAN+rVV10", "program": "The DFT code, phono3py 4.13 and FourPhonon 1.3, with our own scripts for the force constants", "known_error": "In our test of r²SCAN+rVV10 near 300 K on 14 crystals of layers or chains, and none of molecules, it was typically a factor of 1.4 from the measured value, and mostly too high."}, "notes": ["The crystal is taken as perfectly ordered, and any mixing of its elements on one kind of site, as in a solid solution, would usually lower the conductivity, and greatly if their masses differ widely.", "The conductivity is a mean over directions, for the perfect lattice as it is at 0 K, whether or not that survives to this temperature.", "The force constants were fitted to the forces in 142 randomly displaced supercells, without the long-range forces of Born charges, for which the crystal's gap in r²SCAN+rVV10 is too narrow.", "Across weak bonds the value is the least sure: in three layered crystals, other random supercells moved it by 11 to 24%, and the ratio of the best direction to the worst by up to 37%.", "The strongest bonds set the cubic forces' share, which says little of a loosely held atom.", "The carriers' medians are weighted by the heat that each mode carries, and that of the free path needn't be the product of the other two. These medians follow whichever modes still carry the heat, so more scattering can raise them.", "The carriers' speed along a direction is only its part that way, and the figures that name no direction are of the mean.", "Branches are counted from the lowest at each wavevector.", "The phonons' mesh has 1,089 wavevectors, and a listed mode's share of the heat is that of all its equivalent wavevectors together. The modes nearest Γ also stand for the longer waves that the mesh misses, so their shares, and those of the lowest frequencies, depend on the mesh.", "Tunnelling between branches is in the conductivity, and is left out of the shares of the heat and of the medians.", "Wavevectors q are in the reciprocal axes of the conventional cell.", "The values leave out spin–orbit coupling.", "The remaining notes are on the crystal's structure and ground state.", "r²SCAN+rVV10 puts Cu's and Ag's filled d levels too high, so such a compound's gap is typically 0.6 to 1.1 eV too narrow, and can close."], "structure": {"cell": {"a": 6.282, "c": 18.16}, "sites": [["Cu", "6c", 0, 0, 0.0752], ["Sb", "6c", 0, 0, 0.3345], ["S", "18f", 0.0033, 0.3522, 0.9168]], "relaxed_in": "r²SCAN+rVV10", "starting_structure": "a calculated one from the Alexandria database"}, "values": {"conductivity_W_per_m_K": 5.6, "conductivity_by_axis_W_per_m_K": {"a": 7.8, "b": 7.8, "c": 1.1}, "isotopically_pure_conductivity_W_per_m_K": 5.6, "conductivity_in_100_nm_grains_W_per_m_K": 3.3, "conductivity_by_axis_within_one_100_nm_grain_W_per_m_K": {"a": 4.6, "b": 4.6, "c": 0.66}, "frequency_below_which_heat_is_carried_in_100_nm_grains_cm-1": {"50%": 56, "90%": 123}, "percent_of_heat_by_the_lowest_three_branches_in_100_nm_grains": 73, "lattice_thermal_diffusivity_mm2_per_s": 2.9, "isochoric_heat_capacity_MJ_per_m3_K": 1.95, "heat_carriers": {"median_free_path_nm": 59, "median_speed_km_per_s": 3.1, "median_lifetime_ps": 17, "percent_of_heat_capacity_that_carries_half_the_heat": 0.7}, "heat_carriers_along_the_best_direction": {"median_speed_km_per_s": 2.8, "median_lifetime_ps": 17, "percent_of_heat_capacity_that_carries_half_the_heat": 0.43}, "heat_carriers_along_the_worst_direction": {"median_speed_km_per_s": 1.6, "median_lifetime_ps": 24, "percent_of_heat_capacity_that_carries_half_the_heat": 0.12}, "frequency_below_which_heat_is_carried_cm-1": {"50%": 42, "90%": 105}, "percent_of_heat_by_frequency_cm-1": {"0 to 20": 8, "20 to 40": 41, "40 to 60": 22, "60 to 80": 13, "80 to 100": 6, "100 to 120": 3, "120 to 140": 6, "over 140": 2}, "percent_of_heat_by_branch": {"1": 19, "2": 26, "3": 38, "4": 4, "5": 2, "6": 1, "7 to 30": 10}, "modes_that_carry_the_most_heat": [{"branch": 3, "at": "q = (1/11, 0, 0)", "equivalent_wavevectors": 6, "frequency_cm-1": 32, "speed_km_per_s": 5.7, "lifetime_ps": 75, "percent_of_heat": 8.8}, {"branch": 3, "at": "q = (1/11, 0, 1/3)", "equivalent_wavevectors": 6, "frequency_cm-1": 34, "speed_km_per_s": 5.4, "lifetime_ps": 51, "percent_of_heat": 5.2}, {"branch": 3, "at": "q = (0, 1/11, 1/3)", "equivalent_wavevectors": 6, "frequency_cm-1": 33, "speed_km_per_s": 5.4, "lifetime_ps": 50, "percent_of_heat": 5.2}, {"branch": 2, "at": "q = (1/11, 0, 0)", "equivalent_wavevectors": 6, "frequency_cm-1": 19, "speed_km_per_s": 3.3, "lifetime_ps": 61, "percent_of_heat": 2.4}, {"branch": 2, "at": "q = (0, 1/11, 1/3)", "equivalent_wavevectors": 6, "frequency_cm-1": 20, "speed_km_per_s": 3.1, "lifetime_ps": 52, "percent_of_heat": 1.8}, {"branch": 3, "at": "q = (1/11, 1/11, 0)", "equivalent_wavevectors": 6, "frequency_cm-1": 55, "speed_km_per_s": 5.4, "lifetime_ps": 21, "percent_of_heat": 1.8}, {"branch": 3, "at": "q = (2/11, −1/11, 1/3)", "equivalent_wavevectors": 6, "frequency_cm-1": 55, "speed_km_per_s": 5.4, "lifetime_ps": 20, "percent_of_heat": 1.6}, {"branch": 2, "at": "q = (1/11, 0, 1/3)", "equivalent_wavevectors": 6, "frequency_cm-1": 20, "speed_km_per_s": 3.1, "lifetime_ps": 45, "percent_of_heat": 1.6}], "heat_capacity_weighted_anharmonic_linewidth_percent_of_frequency": 3.2, "that_linewidth_without_four_phonon_scattering_percent": 1.5, "cubic_forces_at_classical_thermal_displacements_percent_of_harmonic": 24, "four_phonon_percent_of_heat_carrying_phonons_scattering": 14, "tunnelling_percent_of_conductivity": 3}, "ground_state": {"method": "r²SCAN+rVV10", "program": "dft", "energy_above_hull_meV_per_atom": 38, "magnetic_order": "none"}, "notes_on_the_results": {"notes": ["The conductivity would be 24% higher without four-phonon scattering, and 6% lower in the relaxation-time approximation.", "Our own correction for the longest sound waves, which phono3py's mesh samples poorly, gives 11% of the conductivity.", "The grains' walls are taken to scatter every phonon. The conductivity in grains includes 0.16 W/(m K) of tunnelling, which was calculated again with the walls' scattering added to the modes' widths. The values by axis within one grain include tunnelling.", "By the fitted force constants, the lowest optical mode at Γ is 79 cm⁻¹, moving the atoms mostly along c, with 85% of its kinetic energy on Sb and 15% on S; and the lowest mode of the waves that double the cell, at q = (0, 0, 3/2), is 22 cm⁻¹, moving the atoms mostly perpendicular to c, with 46% of its kinetic energy on Sb, 32% on S and 22% on Cu. Under 40 cm⁻¹ the fit can be off by tens of cm⁻¹, and can hide a weak instability. A mode can be low because its atoms are heavy, so these shares needn't show which atom is held most loosely.", "A separate calculation of its harmonic spectrum, by frozen waves, found no imaginary mode at its own wavevectors."]}, "run_times": {"this_property": ["Drawing of randomly displaced supercells: 2 s on 4 vCPUs (AMD EPYC).", "r²SCAN+rVV10 single point, 146 runs: from 8 s (40 atoms, 16 k-points) to 56 s (50 atoms, 48 k-points) on 16 vCPUs (AMD EPYC), summing to 53 min.", "phono3py and FourPhonon, phonon Boltzmann transport with three-phonon scattering and randomly sampled four-phonon processes, after a fit of force constants to given forces (10 atoms, 1,089 three-phonon q-points): 3.4 min on 16 vCPUs (AMD EPYC).", "Together these used 15 vCPU-hours."]}}